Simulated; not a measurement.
{"formula": "K2B12F12·4H2O", "space_group": "P-1", "property": "spin–orbit splittings at the band edges", "method": {"name": "r²SCAN with spin–orbit coupling", "program": "dft", "known_error": "In our tests on 11 semiconductors with no atom heavier than tellurium, r²SCAN's split-off energies were typically 5% under the measured ones (in Carrier and Wei, arXiv:cond-mat/0403409), while its gaps are usually too narrow, and its spin splittings have had only one test against measurement (Sakano et al., arXiv:1205.3005)."}, "notes": ["The bands, and so the gap, were made self-consistent with spin–orbit coupling, with no atom moved.", "The crystal has an inversion, which with time reversal keeps every level twofold, so no band's spins are split.", "Coordinates of k are in the reciprocal axes of the conventional cell.", "The remaining notes are on the crystal's structure and ground state.", "The gap in r²SCAN is typically 20 to 30% too narrow, by our tests."], "caution": "The crystal's structure or ground state is in some doubt; see the notes after the results.", "structure": {"cell": {"a": 8.258, "b": 8.464, "c": 13.037, "alpha": 99.85, "beta": 103.02, "gamma": 103.89}, "sites": [["K", "2i", 0.0352, 0.3482, 0.3663], ["K", "2i", 0.4155, 0.1582, 0.1121], ["H", "2i", 0.0231, 0.0015, 0.1843], ["H", "2i", 0.0324, 0.0579, 0.7216], ["H", "2i", 0.0826, 0.3122, 0.6087], ["H", "2i", 0.2476, 0.4587, 0.6314], ["H", "2i", 0.2714, 0.0261, 0.8442], ["H", "2i", 0.4494, 0.1525, 0.8666], ["H", "2i", 0.4614, 0.4248, 0.3358], ["H", "2i", 0.5104, 0.4581, 0.7399], ["B", "2i", 0.0128, 0.5976, 0.1295], ["B", "2i", 0.0707, 0.4075, 0.0991], ["B", "2i", 0.0629, 0.714, 0.0324], ["B", "2i", 0.1556, 0.4079, 0.9851], ["B", "2i", 0.1511, 0.5966, 0.9433], ["B", "2i", 0.2036, 0.5983, 0.085], ["B", "2i", 0.2795, 0.9552, 0.4595], ["B", "2i", 0.3867, 0.7991, 0.4278], ["B", "2i", 0.406, 0.9732, 0.365], ["B", "2i", 0.3875, 0.8773, 0.565], ["B", "2i", 0.4196, 0.1547, 0.4637], ["B", "2i", 0.4071, 0.0961, 0.5879], ["O", "2i", 0.0437, 0.978, 0.7656], ["O", "2i", 0.127, 0.4136, 0.5869], ["O", "2i", 0.3923, 0.0535, 0.8865], ["O", "2i", 0.4742, 0.5491, 0.7156], ["F", "2i", 0.0155, 0.6747, 0.2319], ["F", "2i", 0.1316, 0.3274, 0.1775], ["F", "2i", 0.1003, 0.9208, 0.4293], ["F", "2i", 0.1054, 0.8877, 0.0542], ["F", "2i", 0.2841, 0.3326, 0.9762], ["F", "2i", 0.2713, 0.673, 0.8953], ["F", "2i", 0.2991, 0.6338, 0.375], ["F", "2i", 0.3324, 0.9647, 0.2573], ["F", "2i", 0.2963, 0.7776, 0.6191], ["F", "2i", 0.3283, 0.1687, 0.6578], ["F", "2i", 0.3561, 0.2814, 0.4307], ["F", "2i", 0.3715, 0.6663, 0.1524]], "relaxed_in": "r²SCAN", "starting_structure": "a measured one from the Crystallography Open Database"}, "values": {"r²SCAN_gap_without_the_coupling_eV": 3.11, "r²SCAN_gap_with_the_coupling_eV": 3.11, "valence_top_at": "zone-boundary point k = (0, 0.5, −0.5)", "conduction_bottom_at": "Γ", "valence_spin_splitting_meV": 0, "valence_spin_splitting_coefficient_α_eV_Å": 0, "conduction_spin_splitting_meV": 0, "conduction_spin_splitting_coefficient_α_eV_Å": 0}, "ground_state": {"method": "r²SCAN", "program": "dft", "energy_above_hull_meV_per_atom": 241, "magnetic_order": "none"}, "notes_on_the_results": {"notes": ["Without the coupling, neither edge is a threefold level that lies clear of the other bands, so no split-off energy is given.", "The remaining notes are on the crystal's structure and ground state.", "The crystal's relaxation moved far from the starting structure."]}, "run_times": {"this_property": ["r²SCAN+SOC single point with band energies (76 atoms, 18 k-points, with a search for the band edges over many further k-points): 63 s on 16 vCPUs (Intel Xeon)."]}}